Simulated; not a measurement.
{"formula": "Y8As3PSe4", "space_group": "R-3m", "property": "Bader charges", "method": {"name": "r²SCAN, with Bader's analysis of the density", "program": "our DFT code", "known_error": "In our tests on over 100 crystals, our DFT code's and VASP's mean charges of an element differed by 0.01 e in the median, and by about 0.3 e at most, in perchlorates, where our DFT code's match a calculation with all the electrons."}, "notes": ["A Bader charge is not an oxidation state: in a salt it's usually smaller, and in an alloy it also counts how the atoms share the space.", "Our own script averages the atoms' charges, and gives any maximum of the density on a bond between two like atoms of a non-metal or metalloid to those atoms.", "Electrons between the atoms, as in an electride, count as an atom's unless the density has a maximum there."], "values": {"mean_charges_e": {"Y": 1.77, "As": -1.98, "P": -2.09, "Se": -1.54}, "mean_basin_volumes_Å3": {"Y": 15.8, "As": 32.8, "P": 31.2, "Se": 32.6}}, "structure": {"cell": {"a": 8.156, "c": 20.13}, "sites": [["Y", "6c", 0, 0, 0.2456], ["Y", "18h", 0.1639, 0.8361, 0.5778], ["As", "9d", 0.5, 0, 0.5], ["P", "3b", 0, 0, 0.5], ["Se", "3a", 0, 0, 0], ["Se", "9e", 0.5, 0, 0]], "relaxed_in": "r²SCAN", "starting_structure": "a calculated one from the Alexandria database"}, "ground_state": {"method": "r²SCAN", "program": "our DFT code", "energy_above_hull_meV_per_atom": 2, "magnetic_order": "none"}, "run_times": {"this_property": ["Our DFT code, r²SCAN single point with Bader charges (16 atoms, 8×8×8 k-mesh): 13 s on 16 vCPUs (AMD EPYC)."]}}